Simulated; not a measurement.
{"series": "Core levels after adsorption of Hf(NMe2)4 on hydroxylated (0001) faces of semiconductors", "what_changes": "the compound", "about": "These values are gathered from the members' own records, and the series may have further members that aren't given here. A pair of members is compared in the methods that have both. The methods disagree on it if two put it in opposite orders, each by more than any stated margin, and it's otherwise too close to tell if one is within that margin. Signs are counted likewise. A percentage is null where the mean size is within the margin. Agreement between methods doesn't show that they're right.", "quantities": [{"quantity": "Hf 4f7/2 binding energy from the clean face's vacuum level, in eV", "methods_and_checks": ["Plane-wave PAW DFT in VASP 6.6.1, as the difference of total energies with and without a core hole, corrected on a surface for the hole's periodic images. Each functional takes the same structure, which r²SCAN+rVV10 in our DFT code relaxed, mostly from a learned potential's proposal. Each element's binding energies are tied to one measured line, so the functionals' agreement on their size shows little, and it's their changes between members that test them. The runs have a frozen core, and on our test molecules r²SCAN's 2p shifts of Al, Si, P and S were on average 6 to 7% larger than all-electron PySCF's, by up to 0.6 eV, and some metals' were off by as large a share or more. A small shift whose initial- and final-state parts nearly cancel can be off by a larger one. A member with unlike atoms of an element gives the sort that its note names. Unless the quantity names an element, that atom can be of another element from one member to the next, as the one that binds comes first. Outside metals each face has its own zero, its vacuum level, so a change of binding energy between faces includes that of their potentials, and spectra wouldn't show it as it stands. Members can differ in their site and coverage, and their own records have the known errors."], "members": [{"member": "AlN(0001), with OH on three in four of the top Al atoms and H₂O on the rest", "note": "4f7/2 of Hf in Hf(NMe2)4, bonded to 4 N, and to O of the surface; its own record has a doubt; its sort is unchecked against measurements", "r²SCAN": 20.26, "HSE06": 20.28, "PBEsol": 19.95}, {"member": "hydroxylated wurtzite ZnO(0001), with 5.6 bridging OH per nm²", "note": "4f7/2 of Hf in Hf(NMe2)4, bonded to 4 N, and to 2 O of the surface; its own record has a doubt; its sort is unchecked against measurements", "r²SCAN": 18.55, "HSE06": 18.49, "PBEsol": 18.27}], "agreement": {"margin": 0.1, "all methods": {"on_each_member's_sign": {"agree": 2, "disagree": 0}, "on_each_pair's_order": {"agree": 1, "disagree": 0}}, "HSE06 against r²SCAN": {"on_each_member's_sign": {"agree": 2, "disagree": 0}, "on_each_pair's_order": {"agree": 1, "disagree": 0}, "mean_difference": -0.02, "mean_absolute_difference_as_percent_of_the_mean_size": 0.2, "mean_absolute_difference_in_changes_between_members_as_percent_of_their_mean_size": 4.7}, "PBEsol against r²SCAN": {"on_each_member's_sign": {"agree": 2, "disagree": 0}, "on_each_pair's_order": {"agree": 1, "disagree": 0}, "mean_difference": -0.295, "mean_absolute_difference_as_percent_of_the_mean_size": 1.5, "mean_absolute_difference_in_changes_between_members_as_percent_of_their_mean_size": 1.8}}}, {"quantity": "shift from free Hf(NMe2)4's Hf bonded to 4 N, in eV", "methods_and_checks": ["Plane-wave PAW DFT in VASP 6.6.1, as the difference of total energies with and without a core hole, corrected on a surface for the hole's periodic images. Each functional takes the same structure, which r²SCAN+rVV10 in our DFT code relaxed, mostly from a learned potential's proposal. Each element's binding energies are tied to one measured line, so the functionals' agreement on their size shows little, and it's their changes between members that test them. The runs have a frozen core, and on our test molecules r²SCAN's 2p shifts of Al, Si, P and S were on average 6 to 7% larger than all-electron PySCF's, by up to 0.6 eV, and some metals' were off by as large a share or more. A small shift whose initial- and final-state parts nearly cancel can be off by a larger one. A member with unlike atoms of an element gives the sort that its note names. Unless the quantity names an element, that atom can be of another element from one member to the next, as the one that binds comes first. Outside metals each face has its own zero, its vacuum level, so a change of binding energy between faces includes that of their potentials, and spectra wouldn't show it as it stands. Members can differ in their site and coverage, and their own records have the known errors."], "members": [{"member": "AlN(0001), with OH on three in four of the top Al atoms and H₂O on the rest", "note": "4f7/2 of Hf in Hf(NMe2)4, bonded to 4 N, and to O of the surface; counted from free Hf(NMe2)4's Hf bonded to 4 N; its own record has a doubt; its sort is unchecked against measurements", "r²SCAN": 0.06, "HSE06": 0.09, "PBEsol": 0.03}, {"member": "hydroxylated wurtzite ZnO(0001), with 5.6 bridging OH per nm²", "note": "4f7/2 of Hf in Hf(NMe2)4, bonded to 4 N, and to 2 O of the surface; counted from free Hf(NMe2)4's Hf bonded to 4 N; its own record has a doubt; its sort is unchecked against measurements", "r²SCAN": -1.64, "HSE06": -1.69, "PBEsol": -1.65}], "agreement": {"margin": 0.1, "all methods": {"on_each_member's_sign": {"agree": 1, "disagree": 0, "too_close_to_tell": 1}, "on_each_pair's_order": {"agree": 1, "disagree": 0}}, "HSE06 against r²SCAN": {"on_each_member's_sign": {"agree": 1, "disagree": 0, "too_close_to_tell": 1}, "on_each_pair's_order": {"agree": 1, "disagree": 0}, "mean_difference": -0.01, "mean_absolute_difference_as_percent_of_the_mean_size": 4.7, "mean_absolute_difference_in_changes_between_members_as_percent_of_their_mean_size": 4.7}, "PBEsol against r²SCAN": {"on_each_member's_sign": {"agree": 1, "disagree": 0, "too_close_to_tell": 1}, "on_each_pair's_order": {"agree": 1, "disagree": 0}, "mean_difference": -0.02, "mean_absolute_difference_as_percent_of_the_mean_size": 2.4, "mean_absolute_difference_in_changes_between_members_as_percent_of_their_mean_size": 1.2}}}, {"quantity": "N 1s binding energy from the clean face's vacuum level, in eV", "methods_and_checks": ["Plane-wave PAW DFT in VASP 6.6.1, as the difference of total energies with and without a core hole, corrected on a surface for the hole's periodic images. Each functional takes the same structure, which r²SCAN+rVV10 in our DFT code relaxed, mostly from a learned potential's proposal. Each element's binding energies are tied to one measured line, so the functionals' agreement on their size shows little, and it's their changes between members that test them. The runs have a frozen core, and on our test molecules r²SCAN's 2p shifts of Al, Si, P and S were on average 6 to 7% larger than all-electron PySCF's, by up to 0.6 eV, and some metals' were off by as large a share or more. A small shift whose initial- and final-state parts nearly cancel can be off by a larger one. A member with unlike atoms of an element gives the sort that its note names. Unless the quantity names an element, that atom can be of another element from one member to the next, as the one that binds comes first. Outside metals each face has its own zero, its vacuum level, so a change of binding energy between faces includes that of their potentials, and spectra wouldn't show it as it stands. Members can differ in their site and coverage, and their own records have the known errors."], "members": [{"member": "AlN(0001), with OH on three in four of the top Al atoms and H₂O on the rest", "note": "1s of N in Hf(NMe2)4, bonded to 2 C and Hf; the mean of 1 at 402.06 and 3 at 402.58 in r²SCAN; its own record has a doubt; its sort is unchecked against measurements", "r²SCAN": 402.45, "HSE06": 402.5, "PBEsol": 402.63}, {"member": "hydroxylated wurtzite ZnO(0001), with 5.6 bridging OH per nm²", "note": "1s of N in Hf(NMe2)4, bonded to 2 C and Hf, and to Zn of the surface; its own record has a doubt; its sort is unchecked against measurements", "r²SCAN": 401.26, "HSE06": 401.28, "PBEsol": 401.45}], "agreement": {"margin": 0.1, "all methods": {"on_each_member's_sign": {"agree": 2, "disagree": 0}, "on_each_pair's_order": {"agree": 1, "disagree": 0}}, "HSE06 against r²SCAN": {"on_each_member's_sign": {"agree": 2, "disagree": 0}, "on_each_pair's_order": {"agree": 1, "disagree": 0}, "mean_difference": 0.035, "mean_absolute_difference_as_percent_of_the_mean_size": 0.0, "mean_absolute_difference_in_changes_between_members_as_percent_of_their_mean_size": 2.5}, "PBEsol against r²SCAN": {"on_each_member's_sign": {"agree": 2, "disagree": 0}, "on_each_pair's_order": {"agree": 1, "disagree": 0}, "mean_difference": 0.185, "mean_absolute_difference_as_percent_of_the_mean_size": 0.0, "mean_absolute_difference_in_changes_between_members_as_percent_of_their_mean_size": 0.8}}}, {"quantity": "shift from free Hf(NMe2)4's N bonded to 2 C and Hf, in eV", "methods_and_checks": ["Plane-wave PAW DFT in VASP 6.6.1, as the difference of total energies with and without a core hole, corrected on a surface for the hole's periodic images. Each functional takes the same structure, which r²SCAN+rVV10 in our DFT code relaxed, mostly from a learned potential's proposal. Each element's binding energies are tied to one measured line, so the functionals' agreement on their size shows little, and it's their changes between members that test them. The runs have a frozen core, and on our test molecules r²SCAN's 2p shifts of Al, Si, P and S were on average 6 to 7% larger than all-electron PySCF's, by up to 0.6 eV, and some metals' were off by as large a share or more. A small shift whose initial- and final-state parts nearly cancel can be off by a larger one. A member with unlike atoms of an element gives the sort that its note names. Unless the quantity names an element, that atom can be of another element from one member to the next, as the one that binds comes first. Outside metals each face has its own zero, its vacuum level, so a change of binding energy between faces includes that of their potentials, and spectra wouldn't show it as it stands. Members can differ in their site and coverage, and their own records have the known errors."], "members": [{"member": "AlN(0001), with OH on three in four of the top Al atoms and H₂O on the rest", "note": "1s of N in Hf(NMe2)4, bonded to 2 C and Hf; the mean of 1 at -0.90 and 3 at -0.38 in r²SCAN; counted from free Hf(NMe2)4's N bonded to 2 C and Hf; its own record has a doubt; its sort is unchecked against measurements", "r²SCAN": -0.51, "HSE06": -0.5, "PBEsol": -0.5}, {"member": "hydroxylated wurtzite ZnO(0001), with 5.6 bridging OH per nm²", "note": "1s of N in Hf(NMe2)4, bonded to 2 C and Hf, and to Zn of the surface; counted from free Hf(NMe2)4's N bonded to 2 C and Hf; its own record has a doubt; its sort is unchecked against measurements", "r²SCAN": -1.7, "HSE06": -1.72, "PBEsol": -1.68}], "agreement": {"margin": 0.1, "all methods": {"on_each_member's_sign": {"agree": 2, "disagree": 0}, "on_each_pair's_order": {"agree": 1, "disagree": 0}}, "HSE06 against r²SCAN": {"on_each_member's_sign": {"agree": 2, "disagree": 0}, "on_each_pair's_order": {"agree": 1, "disagree": 0}, "mean_difference": -0.005, "mean_absolute_difference_as_percent_of_the_mean_size": 1.4, "mean_absolute_difference_in_changes_between_members_as_percent_of_their_mean_size": 2.5}, "PBEsol against r²SCAN": {"on_each_member's_sign": {"agree": 2, "disagree": 0}, "on_each_pair's_order": {"agree": 1, "disagree": 0}, "mean_difference": 0.015, "mean_absolute_difference_as_percent_of_the_mean_size": 1.4, "mean_absolute_difference_in_changes_between_members_as_percent_of_their_mean_size": 0.8}}}, {"quantity": "C 1s binding energy from the clean face's vacuum level, in eV", "methods_and_checks": ["Plane-wave PAW DFT in VASP 6.6.1, as the difference of total energies with and without a core hole, corrected on a surface for the hole's periodic images. Each functional takes the same structure, which r²SCAN+rVV10 in our DFT code relaxed, mostly from a learned potential's proposal. Each element's binding energies are tied to one measured line, so the functionals' agreement on their size shows little, and it's their changes between members that test them. The runs have a frozen core, and on our test molecules r²SCAN's 2p shifts of Al, Si, P and S were on average 6 to 7% larger than all-electron PySCF's, by up to 0.6 eV, and some metals' were off by as large a share or more. A small shift whose initial- and final-state parts nearly cancel can be off by a larger one. A member with unlike atoms of an element gives the sort that its note names. Unless the quantity names an element, that atom can be of another element from one member to the next, as the one that binds comes first. Outside metals each face has its own zero, its vacuum level, so a change of binding energy between faces includes that of their potentials, and spectra wouldn't show it as it stands. Members can differ in their site and coverage, and their own records have the known errors."], "members": [{"member": "AlN(0001), with OH on three in four of the top Al atoms and H₂O on the rest", "note": "1s of C in Hf(NMe2)4, bonded to 3 H and N; its own record has a doubt; its sort is unchecked against measurements", "r²SCAN": 290.28, "HSE06": 290.31, "PBEsol": 290.24}, {"member": "hydroxylated wurtzite ZnO(0001), with 5.6 bridging OH per nm²", "note": "1s of C in Hf(NMe2)4, bonded to 3 H and N; the mean of 4 at 288.28 and 4 at 288.53 in r²SCAN; its own record has a doubt; its sort is unchecked against measurements", "r²SCAN": 288.41, "HSE06": 288.39, "PBEsol": 288.42}], "agreement": {"margin": 0.1, "all methods": {"on_each_member's_sign": {"agree": 2, "disagree": 0}, "on_each_pair's_order": {"agree": 1, "disagree": 0}}, "HSE06 against r²SCAN": {"on_each_member's_sign": {"agree": 2, "disagree": 0}, "on_each_pair's_order": {"agree": 1, "disagree": 0}, "mean_difference": 0.005, "mean_absolute_difference_as_percent_of_the_mean_size": 0.0, "mean_absolute_difference_in_changes_between_members_as_percent_of_their_mean_size": 2.7}, "PBEsol against r²SCAN": {"on_each_member's_sign": {"agree": 2, "disagree": 0}, "on_each_pair's_order": {"agree": 1, "disagree": 0}, "mean_difference": -0.015, "mean_absolute_difference_as_percent_of_the_mean_size": 0.0, "mean_absolute_difference_in_changes_between_members_as_percent_of_their_mean_size": 2.7}}}, {"quantity": "shift from free Hf(NMe2)4's C bonded to 3 H and N, in eV", "methods_and_checks": ["Plane-wave PAW DFT in VASP 6.6.1, as the difference of total energies with and without a core hole, corrected on a surface for the hole's periodic images. Each functional takes the same structure, which r²SCAN+rVV10 in our DFT code relaxed, mostly from a learned potential's proposal. Each element's binding energies are tied to one measured line, so the functionals' agreement on their size shows little, and it's their changes between members that test them. The runs have a frozen core, and on our test molecules r²SCAN's 2p shifts of Al, Si, P and S were on average 6 to 7% larger than all-electron PySCF's, by up to 0.6 eV, and some metals' were off by as large a share or more. A small shift whose initial- and final-state parts nearly cancel can be off by a larger one. A member with unlike atoms of an element gives the sort that its note names. Unless the quantity names an element, that atom can be of another element from one member to the next, as the one that binds comes first. Outside metals each face has its own zero, its vacuum level, so a change of binding energy between faces includes that of their potentials, and spectra wouldn't show it as it stands. Members can differ in their site and coverage, and their own records have the known errors."], "members": [{"member": "AlN(0001), with OH on three in four of the top Al atoms and H₂O on the rest", "note": "1s of C in Hf(NMe2)4, bonded to 3 H and N; counted from free Hf(NMe2)4's C bonded to 3 H and N (the mean of 8 such atoms, at 290.92 eV in r²SCAN, which lie from 290.85 to 290.98); its own record has a doubt; its sort is unchecked against measurements", "r²SCAN": -0.64, "HSE06": -0.63, "PBEsol": -0.66}, {"member": "hydroxylated wurtzite ZnO(0001), with 5.6 bridging OH per nm²", "note": "1s of C in Hf(NMe2)4, bonded to 3 H and N; the mean of 4 at -2.64 and 4 at -2.38 in r²SCAN; counted from free Hf(NMe2)4's C bonded to 3 H and N (the mean of 8 such atoms, at 290.92 eV in r²SCAN, which lie from 290.85 to 290.98); its own record has a doubt; its sort is unchecked against measurements", "r²SCAN": -2.51, "HSE06": -2.55, "PBEsol": -2.47}], "agreement": {"margin": 0.1, "all methods": {"on_each_member's_sign": {"agree": 2, "disagree": 0}, "on_each_pair's_order": {"agree": 1, "disagree": 0}}, "HSE06 against r²SCAN": {"on_each_member's_sign": {"agree": 2, "disagree": 0}, "on_each_pair's_order": {"agree": 1, "disagree": 0}, "mean_difference": -0.015, "mean_absolute_difference_as_percent_of_the_mean_size": 1.6, "mean_absolute_difference_in_changes_between_members_as_percent_of_their_mean_size": 2.7}, "PBEsol against r²SCAN": {"on_each_member's_sign": {"agree": 2, "disagree": 0}, "on_each_pair's_order": {"agree": 1, "disagree": 0}, "mean_difference": 0.01, "mean_absolute_difference_as_percent_of_the_mean_size": 1.9, "mean_absolute_difference_in_changes_between_members_as_percent_of_their_mean_size": 3.2}}}]}